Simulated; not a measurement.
{"formula": "ScMgB", "space_group": "R-3m", "property": "relaxed structure and formation energy", "method": {"name": "r²SCAN", "program": "dft", "known_error": "On alloys and other crystals with few anions or none in our tests, it missed measured formation enthalpies by 0.05 eV per atom and volumes by 1.5% on average. Its competing phases and elements may have used any of our builds. Put on one zero, their energies agreed within 0.13 meV per atom in nine of ten, but about one magnetic run in fifty ended in another state."}, "notes": ["A learned potential took the relaxation's first steps, and DFT finished it. No distortion of lower symmetry was looked for, except any that an order of spins or orbitals brings, so the crystal may be unstable against one.", "The hull is built from a list of measured and predicted phases of these elements, in the same method. Most of those were relaxed by a learned potential and then loosely by DFT, which in a few left the potential's cell as it was.", "In our tests the cohesive energies of 22 transition metals missed by 0.4 eV per atom on average, and a compound carries its elements' errors in proportion.", "The states at the Fermi level are averaged over about 0.1 eV.", "The formation energy is relative to hcp Sc (ferromagnetic in r²SCAN, unlike the real metal; the moments lower that metal by about 40 meV per Sc atom), hcp Mg and α-rhombohedral B."], "caution": "Some of these results are doubtful; see the notes after them.", "values": {"formation_energy_eV_per_atom": -0.446, "energy_above_hull_meV_per_atom": 23, "cohesive_energy_eV_per_atom": 4.42, "band_gap_eV": 0.0, "states_at_fermi_level_per_eV_per_atom": 0.66, "unenhanced_sommerfeld_coefficient_mJ_per_K2_per_mol_of_atoms": 1.56, "density_g_per_cm3": 2.65, "volume_Å3_per_atom": 16.73, "magnetic_order": "ferromagnetic", "kind_of_order_is_decided_in_this_method": false, "net_moment_μB_per_formula_unit": 0.37, "dimensions_of_bonding": 3, "is_polar": false, "nearest_neighbours_Å": {"B–B": 1.83, "Sc–B": 2.5, "Mg–Mg": 3.17}, "neighbours": {"Sc": "6 B (3 at 2.50 and 3 at 2.51 Å), 7 Sc (6 at 3.17 and 1 at 3.42 Å) and 3 Mg at 3.29 Å", "Mg": "9 Mg (6 at 3.17 and 3 at 3.21 Å) and 3 Sc at 3.29 Å [anticuboctahedron]", "B": "3 B at 1.83 Å and 6 Sc (3 at 2.50 and 3 at 2.51 Å)"}, "lowest_mixture_of_other_formulas": [{"formula": "ScB2", "space_group": "P6/mmm", "share_of_atoms": 0.5, "formation_energy_eV_per_atom": -0.903, "structure_is_from": "the Materials Project"}, {"formula": "ScMg3", "space_group": "P6_3/mmc", "share_of_atoms": 0.333, "formation_energy_eV_per_atom": -0.033, "structure_is_from": "the Materials Project"}, {"formula": "ScMg", "space_group": "Pm-3m", "share_of_atoms": 0.167, "formation_energy_eV_per_atom": -0.039, "structure_is_from": "the Materials Project"}], "energy_above_that_mixture_meV_per_atom": 23}, "structure": {"cell": {"a": 3.174, "c": 34.53}, "sites": [["Sc", "6c", 0, 0, 0.0495], ["Mg", "6c", 0, 0, 0.2048], ["B", "6c", 0, 0, 0.3332]], "relaxed_in": "r²SCAN", "before_relaxation": {"source": "a calculated one from the Alexandria database", "space_group": "R-3m", "cell": {"a": 3.175, "c": 34.62}, "sites": [["Sc", "6c", 0, 0, 0.0493], ["Mg", "6c", 0, 0, 0.2047], ["B", "6c", 0, 0, 0.3332]]}}, "notes_on_the_results": {"notes": ["Another structure of this formula, one from Alexandria in space group P-3m1, lies 2 meV per atom below the crystal, which counts as a tie, and has nearly the same volume.", "The magnetic order is undecided, since the lowest states are too close to rank with confidence. DFT often gives a metal weak moments that the real one lacks, so this one's may not be real."]}, "run_times": {"relaxation_and_ground_state": ["The learned potential PET-MAD, first guess at the structure, which DFT may not use (6 atoms): 12 s on 4 vCPUs (AMD EPYC).", "r²SCAN single point, 12 runs: from 8 s (6 atoms, 400 k-points, light settings) to 48 s (6 atoms, 361 k-points, spin-polarised, light settings) on 4 vCPUs, summing to 3.5 min.", "r²SCAN single point, 2 runs (12 atoms, 200 k-points, spin-polarised, light settings): 10 s each on 16 vCPUs (Intel Xeon).", "r²SCAN relaxation (6 atoms, 432 k-points, 5 steps): 14 s on 4 vCPUs (Intel Xeon).", "r²SCAN relaxation, 3 runs (6 atoms, 1,024 k-points, 4 steps): from 11 s to 18 s (spin-polarised) on 16 vCPUs, summing to 40 s.", "r²SCAN single point with band energies (6 atoms, 1,024 k-points, bands at 228 k-points, spin-polarised): 7 s on 16 vCPUs (AMD EPYC).", "Together these used 34 vCPU-minutes."]}}